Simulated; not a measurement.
{"formula": "ScNi2Pt", "space_group": "P4/mmm", "property": "plasma frequency and Fermi velocity", "method": {"name": "r²SCAN", "program": "The DFT code and BoltzTraP2 26.3.1", "known_error": "In our tests on 28 metals, its plasma frequencies missed the measured ones by 13% in the median and were mostly too high, most of all in the magnets Fe and FeSn, at 1.7 and 2.6 times the measured."}, "notes": ["BoltzTraP2 interpolated the bands from 322 irreducible k-points. The sums over the Fermi surface are at 300 K, without spin–orbit coupling. The plasma frequency is Drude's, unscreened. All electrons are taken to have one mean free path λ, which isn't calculated. Correlations that make electrons heavier are left out.", "These are the figures of the magnetic order that is given, and can change much with that order.", "The remaining notes are on the crystal's structure and ground state.", "r²SCAN can give a metal moments that are too large, or that the real one lacks, and can choose the wrong order."], "values": {"plasma_frequency_eV": 4.06, "rms_fermi_velocity_1e5_m_per_s": 3.82, "resistivity_times_mean_free_path_1e-16_ohm_m2": 14.1, "lowest_plasma_frequency_eV": 3.96, "highest_plasma_frequency_eV": 4.26, "resistivity_times_mean_free_path_along_best_axis_1e-16_ohm_m2": 12.3, "resistivity_times_mean_free_path_along_worst_axis_1e-16_ohm_m2": 15.1, "spin_polarisation_of_current_percent": -12}, "structure": {"cell": {"a": 3.801, "c": 3.769}, "sites": [["Sc", "1a", 0, 0, 0], ["Ni", "2e", 0, 0.5, 0.5], ["Pt", "1c", 0.5, 0.5, 0]], "relaxed_in": "r²SCAN", "starting_structure": "a calculated one from the Alexandria database"}, "ground_state": {"method": "r²SCAN", "program": "dft", "energy_above_hull_meV_per_atom": 0, "magnetic_order": "ferromagnetic"}, "notes_on_the_results": {"notes": ["The plasma frequency is 3.96 eV in the ab plane and 4.26 along c, with a root mean square of 4.06.", "The resistivity times λ is 15.1 × 10⁻¹⁶ Ω m² in the ab plane and 12.3 along c, with a harmonic mean of 14.1.", "The mean plasma frequency is 2.70 eV for the majority spin and 3.03 eV for the minority spin, which add in squares. In these sums the two spins have 0.07 and 0.52 states per eV and atom, with root-mean-square velocities of 7.18 and 3.05 × 10⁵ m/s. With one relaxation time, the current's spin polarisation is 12%, in favour of the minority spin."]}, "run_times": {"this_property": ["r²SCAN single point with band energies, 3 runs (4 atoms, 3,920 k-points, spin-polarised): from 11 s (bands at 135 k-points) to 16 s (bands at 320 k-points) on 16 vCPUs (AMD EPYC), summing to 39 s.", "BoltzTraP2, band interpolation and Boltzmann transport, 2 runs (4 atoms, 8 bands): 15 s (135 irreducible k-points) and 15 s (322 irreducible k-points) on 4 vCPUs (AMD EPYC).", "Together these used 12 vCPU-minutes."]}}